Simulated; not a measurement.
{"property": "formation energy and charge levels of a defect in a 2D semiconductor or insulator", "host": "monolayer WSe₂ (2H) under 2% biaxial tension", "formula": "WSe2", "defect": "an adatom of Pd", "symbol": "Pd_ad", "series": ["Adatoms on monolayer WSe₂ under 2% biaxial tension, with what is put in changing", "Pd_ad in monolayer WSe₂, with the biaxial strain changing"], "method": "Plane-wave PAW DFT in our DFT code, on a free-standing monolayer that repeats only in its plane, with no symmetry and no vibrations. r²SCAN+rVV10 made 90 rough relaxations in a cell of 48 sites at one k-point, from different sites, remade bonds, random moves and net spins, and from the lowest neutral shapes among 120 relaxations in a learned potential. The search had no starts from the learned potential PET-MAD. In 3,051 other cases its starts gave a neutral form over 0.1 eV (4% of a typical gap) below the other first starts' in 1.0%, and such a form of another defect in 2.4%. That test covered only neutral states. r²SCAN+rVV10 relaxed the lowest few at each charge in the main cell of 108 sites at Γ, and HSE06, which has no dispersion here, relaxed the lowest few of those, and each charge's shape at the next. r²SCAN+rVV10 also tried HSE06's lowest. rev-vdW-DF2 relaxed only r²SCAN+rVV10's lowest, or failing that HSE06's. Each of these three functionals has its own lattice, which is strained and held. Forces were brought under 0.025 eV/Å. The charges from −2 to +2 were tried. The screened hybrid is a single point on HSE06's structure. It is r²SCAN with a share of exact exchange that follows the sheet's calculated screening, from 6% at short range to 100% at long range. Spin–orbit coupling is only in the values that name it, which are single points with any moment along the normal. Each listed charge's lowest state in the main cell was tested by our DFT code's search for lower electronic states. A charged cell is corrected to a lone defect by our own form of the dielectric-slab correction (after Komsa and others, Phys. Rev. X 4, 031044), with r²SCAN+rVV10's static polarisabilities and the far atoms' potentials.", "lab_check_and_known_error": "This kind missed its lab check for levels, sites and ionisation energies, and passed it for the type of doping. The levels were measured by tunnelling in Mo and W dichalcogenides on substrates, while these sheets are free, and are themselves uncertain by 0.1 to 0.35 eV. With spin–orbit shifts added, HSE06's one-electron levels missed 21 measured depths by 0.30 eV on average (14% of the gap, against a mark of 10%), mostly by being shallower, and ordered 87% of clearly different pairs rightly. Its charge transition levels missed 12 by 0.29 eV (15%), the screened hybrid's by 0.27 (14%), and both ordered only 55% rightly. HSE06 had the measured type of doping in 24 of 26 cases, and the site, shape or spin in 10 of 14, some of them measured on thicker crystals, and two hosts' ionisation energies missed by 3% on average. Before doubtful measurements were set aside those were 25 of 29, 10 of 15 and, for three hosts, 6%. No formation energy was checked against a measurement. In r²SCAN+rVV10, and mostly in Mo and W dichalcogenides, a cell about twice as large moved formation energies and levels by 0.02 eV on average (under 1% of the mean energy or gap), though a shallow carrier's can move by 0.2. In that functional VASP repeated 49 formation energies to 0.02 eV on average (0.7% of their mean size), and 99 levels to under 0.01 eV (0.3% of the gap). In 59 cases from across this kind, a search with three times the starts found an HSE06 state that was over 0.1 eV lower (4% of a typical gap) at 10 of 195 charges, by up to 0.85 eV, though at none in a Mo or W dichalcogenide.", "definitions": "A defect counts as named while its guests stay near their sites and no other atom leaves its own by most of a bond. Other defects of the same atoms, such as swaps, weren't searched in full. Charge transition levels are thermodynamic, between the lowest shapes and spins found at each charge, and include the weakly screened energy of charging a sheet in vacuum. Of the band gaps, only the screened hybrid's and G₀W₀'s have that energy too, so a level just beyond another method's edge (a negative depth) can be inside a free sheet's gap. The screened hybrid's depths can be a few tenths of an eV too large, as its gap is mostly wider than G₀W₀'s and lacks spin–orbit coupling. A substrate or a dielectric would narrow the gap, and make donors and acceptors shallower. A carrier spreads over the cell if its mean weight on the outer half of the atoms is over 60% of that on all. A charge that is only such a carrier isn't counted, and a method that doesn't hold a charge has no value for its levels. A defect that is positive at mid-gap acts as a donor, and one that is negative as an acceptor, while a neutral one may still be a deep trap. There two charges are given where a level lies within 0.1 eV, and a neutral defect's spread carrier counts as given up. The screening length is 2π times the in-plane polarisability. One-electron levels are Kohn–Sham eigenvalues above that method's valence band, aligned by the far atoms with no charge correction. They're among the ten bands on either side of the last filled one, less those that spread over the cell. Without spin or spin–orbit coupling each holds two electrons. HSE06's solid reservoirs have r²SCAN+rVV10's cells, which are scaled to its own minimum unless they hold layers, chains or molecules. In a limit that is rich in one of the host's elements, the monolayer sets the other's, and no further compound is considered. A method in which the monolayer is unstable against its elements has no such limits. Heights count from the bent sheet, and nearest atoms are in Å from the defect's middle, with z along the normal. Moments are Hirshfeld's. A small v is a vacancy.", "notes": ["HSE06 suits metals poorly, so its formation energies that rest on metallic Pd are less sure, though the levels don't rest on that. In HSE06, r²SCAN+rVV10 and rev-vdW-DF2 that metal has a cohesion of about 3.0, 4.4 and 4.0 eV an atom.", "At the charge +2, HSE06 didn't hold a further hole at the defect.", "At the charge -1, r²SCAN+rVV10 didn't hold a further electron at the defect.", "At the charge -2, r²SCAN+rVV10 didn't hold a further electron at the defect.", "In the screened hybrid the charge +1 is stable over less than 0.15 eV, which is within the method's error."], "host_values": {"lattice_constants_Å": {"HSE06": [3.353], "r²SCAN+rVV10": [3.365], "rev-vdW-DF2": [3.37]}, "bonds_in_HSE06_Å": {"W–Se": [2.54]}, "band_gap_eV": {"HSE06": 1.79, "screened hybrid": 2.29, "r²SCAN+rVV10": 1.46, "rev-vdW-DF2": 1.37, "r²SCAN+rVV10 with spin–orbit coupling": 1.17}, "valence_band_from_the_vacuum_eV": {"HSE06": -5.56, "screened hybrid": -5.84, "r²SCAN+rVV10": -5.44, "rev-vdW-DF2": -5.41, "r²SCAN+rVV10 with spin–orbit coupling": -5.17}, "static_screening_length_in_r²SCAN+rVV10_Å": 45.5, "formation_energy_eV_per_formula_unit": {"HSE06": -1.91, "r²SCAN+rVV10": -1.59, "rev-vdW-DF2": -1.45}}, "formation_energy_when_neutral_eV": {"from fcc Pd": {"HSE06": 1.46, "r²SCAN+rVV10": 2.02, "rev-vdW-DF2": 1.91}}, "energy_released_as_the_free_neutral_atom_joins_the_sheet_eV": {"HSE06": 1.49, "r²SCAN+rVV10": 2.4, "rev-vdW-DF2": 2.11}, "charge_with_the_Fermi_level_at_mid_gap": {"HSE06": "0", "screened hybrid": "0", "r²SCAN+rVV10": "0", "rev-vdW-DF2": "0"}, "charges_stable_within_the_gap": {"HSE06": [0], "screened hybrid": [1, 0]}, "charge_transition_levels": [{"transition": "(+1/0)", "from_the_vacuum_eV": {"HSE06": -5.77, "screened hybrid": -5.77, "r²SCAN+rVV10": -5.71}, "above_the_valence_band_eV": {"HSE06": -0.21, "screened hybrid": 0.07, "r²SCAN+rVV10": -0.27}, "below_the_conduction_band_eV": {"HSE06": 2.0, "screened hybrid": 2.21, "r²SCAN+rVV10": 1.73}}], "agreement_of_the_methods": "HSE06, r²SCAN+rVV10 and rev-vdW-DF2 agree on the sign of the formation energy from the elements, and span 0.56 eV, or 28% of the largest. HSE06, screened hybrid, r²SCAN+rVV10 and rev-vdW-DF2 agree on its charge at mid-gap. From the vacuum, the 3 functionals' (+1/0) levels span 0.06 eV, or 3% of HSE06's gap.", "states": [{"charge": 1, "method": "HSE06", "net_spin_μB": 1, "structure": "One Pd lies 1.34 Å beyond the sheet's outer plane of atoms, in line with a site of W along the normal, with 3 Se at 2.48 Å and 1 W at 2.87 Å.", "largest_moments_μB": ["Pd 0.28", "W 0.08", "W 0.07", "W 0.07", "W 0.07", "W 0.07", "W 0.07"], "Bader_charges_e": ["Pd +0.10"], "one_electron_levels_in_the_gap_eV": {"HSE06": ["0.28: down, empty, 46% on W, 32% on Se, 23% on Pd"]}, "charge_correction_eV": 0.77, "nearest_atoms": ["Pd 0.00 0.00 3.04", "Se 0.00 2.08 1.69", "Se 1.80 -1.04 1.69", "Se -1.80 -1.04 1.69", "W 0.00 0.00 0.16"]}, {"charge": 0, "method": "HSE06", "net_spin_μB": 0, "structure": "One Pd lies 1.33 Å beyond the sheet's outer plane of atoms, in line with a site of W along the normal, with 3 Se at 2.45 Å and 1 W at 2.89 Å.", "Bader_charges_e": ["Pd -0.01"], "one_electron_levels_in_the_gap_eV": {"HSE06": [], "r²SCAN+rVV10 with spin–orbit coupling": []}, "nearest_atoms": ["Pd 0.00 0.00 3.03", "Se 0.00 2.07 1.72", "Se 1.79 -1.04 1.72", "Se -1.80 -1.04 1.72", "W 0.00 0.00 0.14"]}], "lowest_neutral_shapes_of_the_search": [{"method": "r²SCAN+rVV10, roughly, in the small cell", "above_the_lowest_eV": 0.0, "net_spin_μB": 0, "structure": "One Pd lies 1.28 Å beyond the sheet's outer plane of atoms, in line with a site of W along the normal, with 3 Se at 2.43 Å and 1 W at 2.85 Å."}, {"method": "r²SCAN+rVV10, roughly, in the small cell", "above_the_lowest_eV": 0.39, "net_spin_μB": 0, "structure": "One Pd lies 1.62 Å beyond the sheet's outer plane of atoms, in a hollow, with 3 Se at 2.53 Å."}, {"method": "r²SCAN+rVV10, roughly, in the small cell", "above_the_lowest_eV": 0.69, "net_spin_μB": 0, "structure": "One Pd lies 2.25 Å beyond the sheet's outer plane of atoms, in line with a site of Se along the normal, with 1 Se at 2.28 Å."}], "run_times": ["r²SCAN+rVV10 single point in our DFT code (48 atoms): 22 s on 4 vCPUs (AMD EPYC).", "r²SCAN+rVV10 rough relaxations of the search, up to eight in turn, in our DFT code, 17 runs (49 atoms): 105 to 2,946 s each on 4 vCPUs (AMD EPYC 9755).", "relaxations with a learned potential, and not DFT (49 atoms): 3 s on one shared H100.", "r²SCAN+rVV10 single point in our DFT code, 4 runs (108 to 109 atoms): 34 to 182 s each on 16 vCPUs (AMD EPYC, AMD EPYC 9755, Intel Xeon 6975P-C).", "r²SCAN+rVV10 relaxation in our DFT code, 8 runs (109 atoms): 114 to 397 s each on 16 vCPUs (AMD EPYC 9755).", "HSE06 single point in our DFT code (108 atoms): 14 s on one H200.", "HSE06 relaxation in our DFT code, 3 runs (109 atoms): 17 to 26 s each on one H100.", "HSE06 search for a lower electronic state in our DFT code, 2 runs (109 atoms): 42 to 55 s each on one H100.", "r²SCAN+rVV10 search for a lower electronic state in our DFT code, 2 runs (109 atoms): 458 to 789 s each on 16 vCPUs (AMD EPYC 9755).", "screened hybrid single point in our DFT code (108 atoms): 32 s on one H200.", "screened hybrid single point with a search for a lower electronic state in our DFT code, 2 runs (109 atoms): 43 to 110 s each on one H100.", "rev-vdW-DF2 single point in our DFT code (108 atoms): 33 s on 16 vCPUs (AMD EPYC).", "rev-vdW-DF2 relaxation with a search for a lower electronic state in our DFT code, 2 runs (109 atoms): 135 to 643 s each on 16 vCPUs (AMD EPYC 9755, Intel Xeon Platinum 8488C).", "r²SCAN+rVV10 spin–orbit single point in our DFT code (108 atoms): 16 s on one H200.", "r²SCAN+rVV10 spin–orbit single point with a search for a lower electronic state in our DFT code, 2 runs (109 atoms): 25 to 45 s each on one H100."]}